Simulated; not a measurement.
{"formula": "TmP5", "space_group": "P2_1/m", "property": "dielectric response", "method": {"name": "r²SCAN perturbation theory, at 0 K", "program": "our DFT code", "known_error": "In our tests against measurements, in r²SCAN, electronic permittivities of main-group and closed-shell compounds were typically 4% too high (65 crystals), and static ones under 20 were 4% off (85, mostly measured at room temperature), but no tested crystal had 4f in the core without being an oxide."}, "notes": ["In our tests on crystals that have gaps under 1.5 eV and no Pb or Bi, the electronic permittivity was up to 40% off.", "The indices and the reflectance, at normal incidence, hold well below the gap and above the vibrations, and the polarisability is by Clausius and Mossotti's relation. A single permittivity is a mean over directions, and the single index and the reflectance follow from the mean electronic permittivity. The principal indices are listed lowest first, and the birefringence is their spread.", "Tensors have x along a and y in the plane of a and b, and a Born tensor is that of the atom at its site's listed position, with a row for each direction of the field. An element's sites are numbered in the structure's order.", "The listed frequencies are harmonic, at Γ and transverse, with each degenerate set given once. Stability away from Γ wasn't calculated.", "The remaining notes are on the crystal's structure and ground state.", "Tm is calculated as trivalent, with its 4f electrons held in the core, so their moment and levels are left out. Its PAW file is pslibrary's, regenerated with an added f projector that was set by agreement with VASP.", "Tm's empty 4f level may really lie below the conduction band, and narrow the gap."], "caution": "Some of these results are doubtful; see the notes after them.", "values": {"static_permittivity": 13.7, "electronic_permittivity": 11.8, "ionic_permittivity": 1.93, "refractive_index": 3.43, "principal_refractive_indices": [3.357, 3.391, 3.542], "birefringence": 0.185, "reflectance_below_the_gap": 0.301, "electronic_polarisability_Å3_per_formula_unit": 22.3, "static_permittivity_tensor": [[14.8, 0, -0.7], [0, 13.3, 0], [-0.7, 0, 12.9]], "electronic_permittivity_tensor": [[11.9, 0, -0.6], [0, 11.5, 0], [-0.6, 0, 12.0]], "born_charges_e": [{"site": "Tm", "mean": 2.62, "tensor": [[3.13, 0, 0.13], [0, 2.62, 0], [0.24, 0, 2.12]]}, {"site": "P1", "mean": -1.03, "tensor": [[-1.15, 0, 0.09], [0, -1.01, 0], [0.5, 0, -0.92]]}, {"site": "P2", "mean": -1.1, "tensor": [[-0.9, -0.23, 0.52], [-0.16, -1.39, -0.32], [0.25, -0.04, -1.0]]}, {"site": "P3", "mean": 0.3, "tensor": [[-0.09, 0.52, -0.63], [0.6, 0.59, 0.28], [-0.62, 0.04, 0.41]]}], "infrared_active_frequencies_cm-1": [116, 127, 132, 147, 149, 182, 205, 220, 224, 261, 276, 426, 439, 475, 481], "permittivity_that_each_adds": [0.04, 0.8, 0.02, 0.05, 0.2, 0.11, 0.02, 0.01, 0.43, 0.01, 0.07, 0.06, 0.0, 0.01, 0.1], "other_optical_frequencies_cm-1": [79, 90, 117, 152, 210, 222, 258, 275, 294, 303, 407, 441, 444, 447, 469, 480, 486, 509], "highest_polar_longitudinal_frequency_cm-1": 487}, "structure": {"cell": {"a": 4.926, "b": 9.335, "c": 5.314, "beta": 102.45}, "sites": [["Tm", "2e", 0.0014, 0.25, 0.3474], ["P", "2e", 0.275, 0.25, 0.8916], ["P", "4f", 0.285, 0.5286, 0.4041], ["P", "4f", 0.3841, 0.5929, 0.0437]], "relaxed_in": "r²SCAN", "starting_structure": "a calculated one from the Materials Project"}, "ground_state": {"method": "r²SCAN", "program": "our DFT code", "energy_above_hull_meV_per_atom": 0, "magnetic_order_without_4f_moments": "none"}, "notes_on_the_results": {"notes": ["The k-mesh may be coarse for the vibrations. It wasn't refined further, since a small error in their forces would change the static permittivity by under 4%.", "The least direct gap is only 0.94 eV in r²SCAN, whose gaps are usually too narrow, so the electronic permittivity and the figures that grow with it may be too large. In our tests r²SCAN's ε∞ was 7% above measurement in GaAs, but 29% in Cu₂O, whose band edge has d states.", "Of the 1.93 that the ions add to the mean permittivity, 0.80 comes from the vibration at 127 cm⁻¹ (kinetic energy 54% P and 46% Tm), 0.43 from that at 224 cm⁻¹ (88% P and 12% Tm) and 0.20 from that at 149 cm⁻¹ (74% P and 26% Tm). The polar vibrations' mean frequency, weighted by what each adds and taken over inverse squares, is 157 cm⁻¹.", "The lowest optical vibration's kinetic energy is 97% Tm, and the highest one's 100% P.", "The structure's symmetry forbids piezoelectricity.", "The remaining notes are on the crystal's structure and ground state.", "In r²SCAN, a gap as narrow as this crystal's is often half the real one, or less."]}, "run_times": {"this_property": ["Our DFT code, r²SCAN DFPT Γ-point phonons, permittivity and Born charges with their ground state (12 atoms, 108 k-points, 192-point k-mesh for the field's response in a reduced basis, 1,320-point k-mesh for the sum of the electric susceptibility): 6.4 min on 16 vCPUs (Intel Xeon)."]}}